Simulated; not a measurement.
{"material": "amorphous ZnSnO₃", "defect": "Ti in place of Sn", "method": "These results are calculated by density functional theory, in the hybrid HSE06 unless a key names another functional. The film is modelled by 6 periodic cells, with no surface, which were chosen from 8 for a low energy and a wide gap. First the learned potential PET-MAD-S 1.6 quenched them from the melt at about 60 K/ps, with springs to keep hot anions from pairing. r²SCAN then aged each by keeping whichever of over 100 local disturbances lowered it, and r²SCAN+rVV10 relaxed it to zero stress. Plain r²SCAN then relaxed its atoms once more. Each site is a random Sn atom of a cell. The film only relaxes about the defect, and isn't melted or annealed with it, so an impurity that was there during growth may be bonded otherwise. Our plane-wave PAW DFT code relaxed each charge at fixed volume and spin, first in r²SCAN (500 eV) from distorted starts and from the neighbouring charges' structures, and then in HSE06 (450 eV) from the best of those, at the k-point (¼, ¼, ¼), with Γ too for the band edges. Spin–orbit coupling and zero-point motion are left out. Charged cells have Kumagai and Oba's correction, and vertical levels that of Gake et al., both in our own code, with the film's dielectric constants from perturbation theory in r²SCAN, at Γ in one to three of its cells.", "known_error": "In our tests, mostly on vacancies, H and main-group guests in oxides and nitrides, a site's thermodynamic level in HSE06 moved by 0.05 eV in VASP at the same structures (root mean square), by 0.2 in a cell four times as large, and by 0.2 with 60% more starts, which moved a mean of six sites by 0.1. Most hardly moved, and a few by 1 eV or more. Those starts moved HSE06's vertical levels by 0.4 eV, and formation energies in both HSE06 and r²SCAN by 0.2, apart from two sites in Si₃N₄. Where we compared them, HSE06's gaps of such cells lay from about 1.5 eV under measured ones (SiO₂ and AlN) to about 1 over (Nb₂O₅), so whether a level near an edge is in a real film's gap isn't settled.", "check_against_measurements": "In HSE06, eleven vertical levels in amorphous oxides were 0.9 eV from measured absorption, photoemission and detrapping energies (root mean square), which misses our bar of 0.6, though an absorption also has the attraction that these leave out. The error in a change was 1.2 eV, against 2.1 for predicting none. HSE06's thermodynamic levels in two silicate glasses failed against redox potentials in melts: under 80% of pairs were in order, and changes were worse than predicting none. A melt compensates each charge and these cells don't, and the errors follow the defect's charge, by about 1 eV for each unit.", "definitions": "A level is the Fermi level at which two relaxed charges are equal in energy, whatever barrier lies between them. A vertical level keeps the atoms of its first charge, and has no attraction between electron and hole. Each method's edges are its own highest filled and lowest empty levels of the same cell with nothing added. They can be tail states, and they and the film's own traps can lie on the miscoordinated atoms that a fast quench leaves. U is the level at which a charge gains an electron less that at which it loses one. It is given only at sites where every carrier is on or beside the defect, and the spin on the Ti changes in both steps with no bond between anions made or broken, so its mean needn't be the difference of the mean levels. A carrier counts as spread if under about half of it lies in a sphere of 15 atoms' volume. So small a cell can't hold a shallow, hydrogen-like state. A state with no unpaired electron is spin-restricted. Each method has its own state of each charge, which is the lowest that it found, except that one with a spread carrier has to be 0.7 eV lower to count, and one with a carrier trapped elsewhere 0.5 eV. Charges that weren't tried can be lower, as the film itself can trap further carriers. A bond is any contact within 0.45 Å of the covalent radii's sum that no third atom bridges at over 80°. Formation energies have the Fermi level at the method's own valence edge, and exchange atoms with ω-Ti and grey Sn. They leave out what the glass itself gained, where undoing the defect shows a gain. If the Ti held all the change, its formal valence would be the charge plus 4.", "charges_tried": ["+1", "0", "−1", "−2"], "sites": 6, "levels": [{"charges": "+1/0", "above_valence_edge_in_hse06_ev": {"mean": 0.56, "standard_deviation": 0.22, "sites": 6}, "below_conduction_edge_in_hse06_ev": {"mean": 1.95, "standard_deviation": 0.2, "sites": 6}, "above_valence_edge_by_site_in_hse06_ev": [0.42, 0.95, 0.34, 0.52, 0.47, 0.65], "above_valence_edge_where_all_carriers_are_on_or_beside_the_defect_in_hse06_ev": {"mean": 0.48, "standard_deviation": 0.12, "sites": 5}, "above_valence_edge_in_r2scan_ev": {"mean": -0.14, "standard_deviation": 0.19, "sites": 6}, "notes_on_hse06": ["At 5 of the 6 sites the spin changes on the atoms beside the Ti, and hardly on the Ti itself.", "At 1 of the 6 sites a carrier lies mainly on the film's atoms beyond the defect's first neighbours at charge +1, in a trap that the film has anyway or that the defect made."]}, {"charges": "0/−1", "above_valence_edge_in_hse06_ev": {"mean": 3.59, "standard_deviation": 0.06, "sites": 2}, "below_conduction_edge_in_hse06_ev": {"mean": -1.12, "standard_deviation": 0.01, "sites": 2}, "above_valence_edge_by_site_in_hse06_ev": [null, null, 3.64, null, 3.55, null], "notes_on_hse06": ["At 4 of the 6 sites there is no value, as a carrier is spread over the cell at charge −1.", "At 2 of the 6 sites it lies above the conduction edge, so charge −1 is at best metastable."]}, {"charges": "−1/−2", "above_valence_edge_in_hse06_ev": null, "below_conduction_edge_in_hse06_ev": null, "above_valence_edge_by_site_in_hse06_ev": [null, null, null, null, null, null], "notes_on_hse06": ["At 4 of the 6 sites there is no value, as a carrier is spread over the cell at charge −1 and −2.", "At 2 of the 6 sites there is no value, as a carrier is spread over the cell at charge −2."]}], "vertical_levels": [{"from_charge": "+1", "to_charge": "0", "above_valence_edge_in_hse06_ev": {"mean": 2.02, "standard_deviation": 0.16, "sites": 5}, "below_conduction_edge_in_hse06_ev": {"mean": 0.49, "standard_deviation": 0.2, "sites": 5}, "above_valence_edge_by_site_in_hse06_ev": [1.92, null, 2.04, 1.86, 2.27, 2.0], "notes_on_hse06": ["At 1 of the 6 sites there is no value, as a carrier lay away from the defect, the orbital nearest the gap wasn't the defect's, the changed state wasn't found on it, or a calculation failed. The mean leaves such sites out."]}, {"from_charge": "−1", "to_charge": "0", "above_valence_edge_in_hse06_ev": {"mean": 2.53, "standard_deviation": 0.13, "sites": 2}, "below_conduction_edge_in_hse06_ev": {"mean": -0.06, "standard_deviation": 0.09, "sites": 2}, "above_valence_edge_by_site_in_hse06_ev": [null, null, 2.63, null, 2.44, null], "notes_on_hse06": ["At 4 of the 6 sites there is no value, as a carrier lay away from the defect, the orbital nearest the gap wasn't the defect's, the changed state wasn't found on it, or a calculation failed. The mean leaves such sites out.", "At 1 of the 6 sites it lies within the conduction band."]}], "states_in_hse06": [{"charge": "+1", "sites_by_where_its_carriers_lie": {"on or beside the defect": 5, "some trapped elsewhere in the film": 1}, "sites_where_it_is_the_lowest_of_the_charges_tried_somewhere_in_the_gap": 6, "sites_by_unpaired_electrons": {"1": 6}, "sites_by_element_with_most_spin": {"O": 6}, "the_guests_spin_and_bonds_are_of": "the 5 of these sites with no carrier elsewhere", "spin_on_the_added_Ti_where_the_state_has_unpaired_electrons": {"mean": -0.02, "standard_deviation": 0.01, "sites": 5}, "bonds_of_the_added_Ti": {"O": {"mean_number": 6.0, "mean_length_angstrom": 2.01}}, "formation_energy_in_r2scan_ev": {"mean": -4.36, "standard_deviation": 0.29, "sites": 6}}, {"charge": "0", "sites_where_it_is_the_lowest_of_the_charges_tried_somewhere_in_the_gap": 6, "sites_by_unpaired_electrons": {"0": 6}, "bonds_of_the_added_Ti": {"O": {"mean_number": 5.8, "mean_length_angstrom": 2.0}}, "formation_energy_in_r2scan_ev": {"mean": -4.5, "standard_deviation": 0.13, "sites": 6}}, {"charge": "−1", "sites_by_where_its_carriers_lie": {"some spread over the cell": 4, "on or beside the defect": 2}, "sites_where_it_is_the_lowest_of_the_charges_tried_somewhere_in_the_gap": 0, "sites_by_unpaired_electrons": {"1": 2}, "sites_by_element_with_most_spin": {"Ti": 2}, "spin_on_the_added_Ti_where_the_state_has_unpaired_electrons": {"mean": 0.89, "standard_deviation": 0.0, "sites": 2}, "bonds_of_the_added_Ti": {"O": {"mean_number": 6.0, "mean_length_angstrom": 2.09}}}, {"charge": "−2", "sites_by_where_its_carriers_lie": {"some spread over the cell": 6}, "sites_where_it_is_the_lowest_of_the_charges_tried_somewhere_in_the_gap": 0}], "film": {"cells": 6, "atoms_in_a_cell": {"O": 63, "Sn": 21, "Zn": 21}, "atoms_of_all_its_cells_by_number_of_bonds_in_r2scan": {"O": {"2": 3, "3": 251, "4": 124}, "Sn": {"4": 1, "5": 35, "6": 90}, "Zn": {"3": 5, "4": 87, "5": 31, "6": 3}}, "density_in_r2scan_rvv10_g_per_cm3": 6.31, "static_dielectric_constant_in_r2scan": 15.21, "electronic_dielectric_constant_in_r2scan": 4.31, "gap_in_hse06_ev": 2.5, "gap_in_r2scan_ev": 1.29, "cells_found_to_trap_one_hole_stably_with_nothing_added_in_hse06": "6 of 6", "level_of_that_hole_above_valence_edge_in_hse06_ev": {"mean": 0.72, "standard_deviation": 0.16, "sites": 6}, "cells_found_to_trap_one_electron_stably_with_nothing_added_in_hse06": "0 of 6"}, "run_times": ["a batch of r²SCAN relaxations in our DFT code, 92 runs (105 atoms): 14 to 754 s each on 16 vCPUs (AMD EPYC).", "a batch of r²SCAN single points in our DFT code, 6 runs (105 atoms): 11 to 14 s each on 16 vCPUs (AMD EPYC).", "a batch of HSE06 relaxations in our DFT code, 39 runs (105 atoms): 73 to 2,650 s each on 16 vCPUs (AMD EPYC).", "a batch of HSE06 single points in our DFT code, 11 runs (105 atoms): 33 to 219 s each on 16 vCPUs (AMD EPYC)."]}